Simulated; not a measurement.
{"formula": "BaLa2Mn6Si6", "space_group": "I4/mmm", "property": "relaxed structure and formation energy", "method": {"name": "r²SCAN", "program": "dft", "known_error": "On magnetic metals in our tests, it missed measured formation enthalpies by 0.08 eV per atom and volumes by 2% on average. Its competing phases and elements may have used any of our builds. Put on one zero, their energies agreed within 0.13 meV per atom in nine of ten, but about one magnetic run in fifty ended in another state."}, "notes": ["A learned potential took the relaxation's first steps, and DFT finished it. No distortion of lower symmetry was looked for, except any that an order of spins or orbitals brings, so the crystal may be unstable against one.", "The hull is built from a list of measured and predicted phases of these elements, in the same method. Most of those were relaxed by a learned potential and then loosely by DFT, which in a few left the potential's cell as it was.", "In our tests the cohesive energies of 22 transition metals missed by 0.4 eV per atom on average, and a compound carries its elements' errors in proportion.", "The states at the Fermi level are averaged over about 0.1 eV.", "A label such as Mn1 counts that element's sites, in the structure's order.", "Our list of phases has no other structure of this formula, so none was compared.", "r²SCAN can give a metal moments that are too large, or that the real one lacks, and can choose the wrong order.", "r²SCAN's large moments on Mn made several metals' volumes over 5% too large in our tests."], "structure": {"cell": {"a": 4.227, "c": 32.747}, "sites": [["Ba", "2a", 0, 0, 0], ["La", "4e", 0, 0, 0.3304], ["Mn", "4d", 0, 0.5, 0.25], ["Mn", "8g", 0, 0.5, 0.091], ["Si", "4e", 0, 0, 0.1329], ["Si", "4e", 0, 0, 0.2082], ["Si", "4e", 0, 0, 0.449]], "relaxed_in": "r²SCAN", "before_relaxation": {"source": "a calculated one, made by putting other elements into a structure from the Materials Project or the Crystallography Open Database and relaxing it with the learned potential PET-OMat", "space_group": "I4/mmm", "cell": {"a": 4.007, "c": 34.026}, "sites": [["Ba", "2a", 0, 0, 0], ["La", "4e", 0, 0, 0.3282], ["Mn", "4d", 0, 0.5, 0.25], ["Mn", "8g", 0, 0.5, 0.0944], ["Si", "4e", 0, 0, 0.132], ["Si", "4e", 0, 0, 0.212], ["Si", "4e", 0, 0, 0.441]]}}, "values": {"formation_energy_eV_per_atom": -0.553, "energy_above_hull_meV_per_atom": 11, "cohesive_energy_eV_per_atom": 4.37, "band_gap_eV": 0.0, "states_at_fermi_level_per_eV_per_atom": 0.38, "unenhanced_sommerfeld_coefficient_mJ_per_K2_per_mol_of_atoms": 0.91, "density_g_per_cm3": 5.18, "volume_Å3_per_atom": 19.5, "magnetic_order": "antiferromagnetic", "kind_of_order_is_decided_in_this_method": true, "net_moment_μB_per_formula_unit": 0.0, "dimensions_of_bonding": 3, "is_polar": false, "nearest_neighbours_Å": {"Si–Si": 2.46, "Mn–Si": 2.49, "La–Si": 3.22, "Ba–Si": 3.42}, "neighbours": {"Ba": "8 Si at 3.42 Å and 8 Mn at 3.65 Å", "La": "8 Si (4 at 3.22 and 4 at 3.24 Å) and 8 Mn (4 at 3.33 and 4 at 3.37 Å) [2 more Si at 3.89 to 4.00 Å]", "Mn1": "4 Si at 2.52 Å, 4 Mn at 2.99 Å and 4 La at 3.37 Å", "Mn2": "4 Si (2 at 2.49 and 2 at 2.52 Å), 4 Mn at 2.99 Å, 2 La at 3.33 Å and 2 Ba at 3.65 Å", "Si1 and Si2": "1 Si at 2.46 Å, 4 Mn at 2.52 Å and 4 La at 3.22 to 3.24 Å", "Si3": "4 Mn at 2.49 Å, 1 Si at 3.34 Å and 4 Ba at 3.42 Å"}, "lowest_mixture_of_other_formulas": [{"formula": "LaMn2Si2", "space_group": "I4/mmm", "share_of_atoms": 0.667, "formation_energy_eV_per_atom": -0.631, "structure_is_from": "the Materials Project"}, {"formula": "Mn5Si3", "space_group": "P6_3/mcm", "share_of_atoms": 0.178, "formation_energy_eV_per_atom": -0.378, "structure_is_from": "the Materials Project"}, {"formula": "BaSi", "space_group": "Cmcm", "share_of_atoms": 0.089, "formation_energy_eV_per_atom": -0.531, "structure_is_from": "the Materials Project"}, {"formula": "BaMnSi", "space_group": "P4/nmm", "share_of_atoms": 0.067, "formation_energy_eV_per_atom": -0.422, "structure_is_from": "our own calculations"}], "energy_above_that_mixture_meV_per_atom": 11}, "notes_on_the_results": {"notes": ["The formation energy is relative to bcc Ba, double hcp La, antiferromagnetic δ-Mn (lower in r²SCAN than its usual form) and diamond Si."]}, "run_times": {"relaxation_and_ground_state": ["The learned potential PET-OMat, first guess at the structure, which DFT may not use (15 atoms): 12 s on 4 vCPUs (AMD EPYC).", "r²SCAN single point, 9 runs (15 atoms, spin-polarised): from 11 s (49 k-points) to 61 s (288 k-points) on 4 vCPUs, summing to 4.3 min.", "r²SCAN single point, 16 runs (spin-polarised): from 10 s (15 atoms, 144 k-points, light settings) to 18 s (30 atoms, 144 k-points) on 16 vCPUs (AMD EPYC), summing to 3.7 min.", "r²SCAN relaxation, 2 runs (15 atoms, spin-polarised): 60 s (144 k-points, 4 steps) and 2.4 min (200 k-points, 12 steps) on 4 vCPUs (Intel Xeon).", "r²SCAN relaxation, 2 runs (30 atoms, 72 k-points, spin-polarised): 22 s (5 steps) and 27 s (6 steps) on 16 vCPUs (AMD EPYC).", "r²SCAN single point with band energies (30 atoms, 144 k-points, bands at 75 k-points, spin-polarised): 61 s on 16 vCPUs (AMD EPYC).", "Together these used 2.0 vCPU-hours."]}}